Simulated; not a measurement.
{"formula": "ScTi2In", "space_group": "Cmcm", "property": "a calculation that gave no result", "of": {"calculation": "magnetocrystalline anisotropy", "settings": {"functional": "r2SCAN", "self-consistent": false}}, "method": {"name": "magnetocrystalline anisotropy, for the crystal as relaxed in r²SCAN", "program": "dft"}, "notes": ["The remaining notes are on the crystal's structure and ground state.", "r²SCAN can give a metal moments that are too large, or that the real one lacks, and can choose the wrong order."], "structure": {"cell": {"a": 5.963, "b": 11.061, "c": 4.911}, "sites": [["Sc", "4c", 0, 0.1832, 0.25], ["Ti", "8g", 0.2572, 0.4328, 0.25], ["In", "4c", 0, 0.6649, 0.25]], "relaxed_in": "r²SCAN", "starting_structure": "a calculated one from the Open Quantum Materials Database"}, "ground_state": {"method": "r²SCAN", "program": "dft", "energy_above_hull_meV_per_atom": 33, "magnetic_order": "ferromagnetic"}, "notes_on_the_results": {"notes": ["The anisotropy is not settled, since the spins' response to spin–orbit coupling could not be solved.", "The remaining notes are on the crystal's structure and ground state.", "The search of magnetic orders also led to another form, with space group P2_1/m and 20.17 Å³ per atom, which is 6 meV per atom lower, and which the energy above the hull doesn't count."]}, "run_times": {"this_calculation": ["r²SCAN single point with force-theorem magnetic anisotropy, stopped by an error (8 atoms, 256 k-points, spin-polarised): 19 s on 16 vCPUs (AMD EPYC)."]}}